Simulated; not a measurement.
{"formula": "Pt5ZnP", "space_group": "P4/mmm", "property": "surface energy and work function", "of": {"face": "(1 0 1)", "termination": "half a plane of Pt, with Pt at 0.71 Å and Pt at 0.99 Å beneath it as cut"}, "method": {"name": "r²SCAN on a slab", "program": "dft", "known_error": "In our r²SCAN tests, work functions were 0.2 eV too low on average and up to 0.7 (37 faces of 16 crystals), and five elements' mean surface energies within 21% of measurement; compounds' are untested."}, "notes": ["The surface stress is rough: in our test on one face of a metal, it went from 0.8 to 1.9 N/m with the mesh and the thickness.", "The cut leaves half of one plane on each side, and a face that ends in a whole plane can have very different values.", "The cut breaks 29.1 Pt–Pt (2.75 to 2.90 Å), 12.9 Pt–Zn (2.75 to 2.80 Å) and 6.5 Pt–P (2.43 Å) bonds per nm², for the two new faces together.", "The slab is bare and stoichiometric. A learned potential (PET-OMat) chose its cut and starting positions, from which r²SCAN relaxed it. A reconstruction may have been missed, and no other thickness was tried.", "The values leave out spin–orbit coupling."], "values": {"surface_energy_J_per_m2": 1.83, "work_function_eV": 4.98, "tensile_surface_stress_averaged_over_directions_N_per_m": 0.9, "outer_atoms_move_out_from_slab_middle_A": {"Pt": -0.28}}, "structure": {"cell": {"a": 3.888, "c": 6.944}, "sites": [["Pt", "1a", 0, 0, 0], ["Pt", "4i", 0, 0.5, 0.2908], ["Zn", "1c", 0.5, 0.5, 0], ["P", "1b", 0, 0, 0.5]], "relaxed_in": "r²SCAN", "starting_structure": "a calculated one from the Materials Project", "slab": {"atoms": 56, "thickness_A": 13.6, "surface_cell": {"a": 7.78, "b": 7.96, "gamma": 90.0}}}, "ground_state": {"method": "r²SCAN", "program": "dft", "energy_above_hull_meV_per_atom": 0, "magnetic_order": "none"}, "notes_on_the_results": {"notes": ["Another cut of this face gives 1.87 J/m², as the mean of its two sides."]}, "run_times": {"this_property": ["The learned potential PET-OMat, first guess at the structure, which DFT may not use (7 atoms): 7 s on 4 vCPUs (Intel Xeon).", "The learned potential PET-OMat, screening and relaxations of candidate slabs, 3 runs (at most 112 atoms): from 42 s (1 face) to 3.5 min (13 faces) on 16 vCPUs (AMD EPYC), summing to 5.0 min.", "r²SCAN relaxation in a fixed cell, 5 runs (cell with vacuum): from 19 s (28 atoms, 49 k-points, 5 steps) to 99 s (28 atoms, 60 k-points, 8 steps) on 16 vCPUs (AMD EPYC), summing to 6.0 min.", "r²SCAN single point, 8 runs: from 18 s (14 atoms, 10×10×10 k-mesh) to 93 s (56 atoms, 49 k-points, cell with vacuum) on 16 vCPUs (AMD EPYC), summing to 6.9 min.", "r²SCAN single point, 2 runs (7 atoms): 46 s (1,904 k-points) and 70 s (1,960 k-points) on 4 vCPUs (AMD EPYC).", "Together these used 4.9 vCPU-hours.", "These runs were for 5 cuts of its faces together."]}}